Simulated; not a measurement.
{"material": "amorphous Ge₄₉S₅₁", "nominal_atomic_percent": {"Ge": 49.0, "S": 51.0}, "how_its_cells_were_made": "A learned potential (a NEP) cooled 6 melts of about 100 atoms (starting temperature 1200 K) at 0.7 K/ps, under 0.3 GPa, and another, PET-MAD, annealed them. VASP, in r²SCAN+rVV10 without spin, then relaxed each glass's atoms and volume at 0 K. The melts were cooled under a load, which was chosen to bring six trial glasses near their measured densities. So fast a quench leaves more disorder than a real glass has, and the composition may really crystallise or unmix.", "cells": 6, "density": {"method": "The volume that VASP's r²SCAN+rVV10 gave after the learned potential's quench.", "known_error": "It was about 4% under the measured density in 32 chalcogenide glasses and films.", "g_per_cm3": 3.67}, "thermal_conductivity": {"method": "Calculated by the harmonic theory of Allen and Feldman, in r²SCAN+rVV10 without spin, by our plane-wave PAW DFT code. That relaxed each cell's atoms again at its volume, to 0.003 eV/Å, and found its force constants by perturbation theory, at 300 eV and Γ. They were interpolated to 4×4×4 wavevectors, with the long-ranged forces of the Born charges. A mode's diffusivity sums its couplings to the others by the heat flux, and we gave that sum's delta function a Gaussian's standard deviation of 0.55 to 0.57 meV, which is four spacings of the lower half of the modes. The modes have Bose–Einstein statistics, and the structure is frozen at every temperature. Anharmonicity, the long free paths of sound waves, any electrons' heat and a film's interfaces are left out.", "known_error": "It usually reads low, and it failed its check on changes. For about 35 chalcogenide glasses and films at room temperature, it gave a median of about 0.75 of the measured value, and 0.6 to 1.15 for eight in ten. Most bulk selenides read about 0.7, as did Ge₂Sb₂Te₅, the best-measured film, while one laboratory's films and two Te-rich glasses mostly read high. It followed the changes among bulk Ge–Ga–Se glasses, but among like tellurides it did worse than assuming none. Other temperatures are unchecked, and many such glasses soften or crystallise below 600 K.", "numerical_tests": "In tests on about ten chalcogenide cells, another k-point moved the value at 300 K by up to 4%, and the recommended 500 eV by about 1% at most. Leaving out the Born charges' forces lowered it by 2 to 6%. VASP's force constants, with our own sum, gave 7% more in one cell. Twice the atoms moved GeSe₂'s by −1 ± 3%.", "at_300_k_w_per_m_k": 0.271, "its_standard_error_over_the_cells": 0.004, "by_cell_at_300_k_w_per_m_k": {"1": 0.27, "2": 0.265, "3": 0.286, "4": 0.264, "5": 0.265, "6": 0.275}, "thermal_diffusivity_at_300_k_mm2_per_s": 0.169, "by_temperature_w_per_m_k": {"100 K": 0.219, "150 K": 0.246, "200 K": 0.259, "250 K": 0.266, "300 K": 0.271, "400 K": 0.275, "500 K": 0.278, "600 K": 0.279}}, "minimum_thermal_conductivity": {"method": "Cahill and Pohl's formula, for comparison, with the speeds of sound from Voigt's averages of VASP's r²SCAN+rVV10 elastic constants. For those a learned potential proposed how the ions follow a strain.", "known_error": "It reads high. For about 35 chalcogenides, the value at 300 K was a median 1.3 times the measured one, and 1.1 to 2.1 for eight in ten. Such cells' Young's moduli average about 14% under the measured ones, so the speeds are probably a little low.", "longitudinal_and_transverse_speeds_km_per_s": [3.54, 2.03], "at_300_k_w_per_m_k": 0.5, "at_high_temperature_w_per_m_k": 0.52}, "thermodynamics": {"method": "Our harmonic sums over the same r²SCAN+rVV10 modes of our DFT code, at constant volume.", "known_error": "They weren't checked against measurements. They leave out anharmonicity, expansion, the glass transition and the configurational entropy.", "heat_capacity_j_per_g_k": {"100 K": 0.272, "150 K": 0.351, "200 K": 0.396, "250 K": 0.422, "300 K": 0.438, "400 K": 0.455, "500 K": 0.464, "600 K": 0.469}, "vibrational_entropy_at_300_k_j_per_k_and_mole_of_atoms": 32.9, "zero_point_energy_mev_per_atom": 36.4}, "vibrations": {"method": "Our sums over the same harmonic r²SCAN+rVV10 modes and Allen–Feldman diffusivities of our DFT code, with the cells pooled. A participation ratio is 1 where all atoms share a mode's energy equally.", "known_error": "They weren't checked against measurements. In four cells of various glasses, VASP's wavenumbers agreed within about 5 cm⁻¹ (root mean square). So small a cell describes the lowest band poorly, and overstates a localised mode's participation ratio.", "columns": ["per cent of the modes", "their mean diffusivity in mm²/s", "per cent of the conductivity at 300 K", "their mean participation ratio at Γ", "per cent of the infrared intensity at Γ, by the Born charges of every cell"], "by_wavenumber_per_cm": {"0 to 50": [6.6, 0.525, 22.6, 0.4, 1.5], "50 to 100": [19.3, 0.292, 36.2, 0.45, 4.9], "100 to 150": [18.6, 0.171, 20.2, 0.42, 8.4], "150 to 200": [11.4, 0.096, 6.7, 0.3, 7.7], "200 to 250": [9.4, 0.071, 3.9, 0.19, 13.8], "250 to 300": [10.0, 0.06, 3.4, 0.15, 19.7], "300 to 350": [11.8, 0.063, 4.0, 0.16, 23.4], "350 to 400": [10.0, 0.054, 2.7, 0.12, 17.3], "400 to 450": [2.8, 0.023, 0.3, 0.07, 3.4]}}, "dielectric_response": {"method": "Perturbation theory in r²SCAN+rVV10 by our DFT code, on one shifted k-point, with the ions' part from the harmonic modes at Γ. One soft mode can dominate that part in a cell, so these are medians over every cell.", "known_error": "These weren't checked against measurements, and defect levels in a quenched cell's gap can inflate them. In 99 chalcogenide cells the electronic constant was a median 6% above that of a method in VASP, and the static one 9%. In every cell, the program warned that the k-points may be too few for this response.", "electronic_dielectric_constant": 10.1, "static_dielectric_constant": 23.2, "mean_born_charges_e": {"Ge": 2.22, "S": -2.14}}, "run_times": ["r²SCAN+rVV10 relaxation, perturbation theory with a field and Allen–Feldman sums in our DFT code, 6 runs (100 atoms): 520 to 641 s each on 16 vCPUs (AMD EPYC)."]}